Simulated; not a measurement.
{"material": "Bi(0001) on VSi₂(0001) (C40 structure)", "family": "metal films on silicides and a germanide", "design": {"metal": "Bi(0001)", "substrate": "VSi2(0001)"}, "interface": "Bi(0001) on VSi₂(0001) (C40 structure)", "metal_structure": "α-arsenic", "model": "A clean film on a clean face, at 0 K. It is strained to a common cell with at least six of its atoms to a layer, and never to a smaller one or a multiple of that, even where the two lattices match, so it usually meets the face at many different sites. The work of adhesion is the work to part them, or twice the metal's surface energy if that is less. The contact angle follows from it by the Young–Dupré equation.", "method": "r²SCAN+rVV10 with PAW at 450 eV, in the DFT code. The learned potential PET-MAD searched for the face's reconstruction and the film's placing, and DFT relaxed the lowest that it found, with the ceramic's lower half held and the film's outer layers rigid. There is no dipole correction. Each material's crystal and surface energy, and an insulator's band edges, were calculated once beforehand, and aren't among this design's timed runs.", "check_against_measurements": {"summary": "No measurement of wetting was found for these crystals, so the values are unchecked. On insulating oxides and halides, the same method's changes were 0.73 J/m² off, against 0.84 for predicting none.", "properties": {}}, "warnings": ["There is no spin–orbit coupling, which weakens the bonds of metallic bismuth, and lowers the conduction edge of a compound of lead or bismuth."], "work_of_adhesion_J_per_m2": 0.62, "work_to_part_J_per_m2": 0.81, "work_to_part_before_sides_relax_J_per_m2": 0.93, "work_to_part_by_PET_MAD_J_per_m2": 0.67, "given_back_as_sides_relax_J_per_m2": {"film": 0.09, "ceramic": 0.03}, "contact_angle_degrees": 0, "metal_surface_energy_J_per_m2": 0.31, "ceramic_surface_energy_mean_of_both_faces_J_per_m2": 2.53, "first_layer_above_highest_ceramic_atom_angstrom": 2.64, "first_layer_to_nearest_ceramic_atom": {"Bi–V": {"least_angstrom": 2.82, "mean_angstrom": 3.19, "film_atoms": 7, "film_atoms_near_the_least": 3, "near_means_within_angstrom": 0.35}, "Bi–Si": {"least_angstrom": 2.8, "mean_angstrom": 3.09, "film_atoms": 7, "film_atoms_near_the_least": 4, "near_means_within_angstrom": 0.35}}, "in_the_top_angstrom_of_a_cell_of_the_bare_face": "2 Si and 1 V", "area_angstrom2": 124.0, "film_principal_strains": [0.0003, 0.0003], "angle_as_laid_between_film_shortest_in_plane_bond_and_face_shortest_repeat_degrees": 21.8, "k_mesh": [3, 3, 1], "crystals": ["VSi₂ is indexed in P6422, with a = 4.522 Å, c = 6.320 Å, as DFT relaxed it. It started from the Crystallography Open Database's entry 1532198, which PET-MAD relaxed first.", "Bi is indexed in R-3m, with a = 4.521 Å, c = 12.034 Å, as DFT relaxed it. It started from the Crystallography Open Database's entry 9009658, which PET-MAD relaxed first."], "structure_relaxed_by_PET_MAD": {"cell_angstrom": [[2.261, -11.748, 0.0], [11.305, -3.916, 0.0], [0.0, 0.0, 34.09]], "elements": ["V", "V", "V", "V", "V", "V", "V", "Si", "Si", "Si", "Si", "Si", "Si", "Si", "Si", "Si", "Si", "Si", "Si", "Si", "Si", "V", "V", "V", "V", "V", "V", "V", "Si", "Si", "Si", "Si", "Si", "Si", "Si", "Si", "Si", "Si", "Si", "Si", "Si", "Si", "V", "V", "V", "V", "V", "V", "V", "Si", "Si", "Si", "Si", "Si", "Si", "Si", "Si", "Si", "Si", "Si", "Si", "Si", "Si", "V", "V", "V", "V", "V", "V", "V", "Si", "Si", "Si", "Si", "Si", "Si", "Si", "Si", "Si", "Si", "Si", "Si", "Si", "Si", "V", "V", "V", "V", "V", "V", "V", "Si", "Si", "Si", "Si", "Si", "Si", "Si", "Si", "Si", "Si", "Si", "Si", "Si", "Si", "V", "V", "V", "V", "V", "V", "V", "Si", "Si", "Si", "Si", "Si", "Si", "Si", "Si", "Si", "Si", "Si", "Si", "Si", "Si", "Bi", "Bi", "Bi", "Bi", "Bi", "Bi", "Bi", "Bi", "Bi", "Bi", "Bi", "Bi", "Bi", "Bi", "Bi", "Bi", "Bi", "Bi", "Bi", "Bi", "Bi", "Bi", "Bi", "Bi", "Bi", "Bi", "Bi", "Bi", "Bi", "Bi", "Bi", "Bi", "Bi", "Bi", "Bi", "Bi", "Bi", "Bi", "Bi", "Bi", "Bi", "Bi"], "positions_angstrom": [[9.046, -11.747, 5.642], [4.524, -11.747, 5.642], [6.785, -7.831, 5.642], [2.263, -7.831, 5.642], [4.524, -3.915, 5.642], [11.307, -7.831, 5.642], [9.046, -3.915, 5.642], [6.766, -10.419, 5.501], [2.244, -10.419, 5.501], [4.505, -6.503, 5.501], [11.288, -10.419, 5.501], [2.244, -2.587, 5.501], [9.027, -6.503, 5.501], [6.766, -2.587, 5.501], [9.066, -9.16, 5.5], [4.544, -9.16, 5.5], [6.805, -5.244, 5.5], [2.283, -5.244, 5.5], [6.805, -13.076, 5.5], [11.327, -5.244, 5.5], [11.327, -13.076, 5.5], [10.176, -9.79, 7.688], [5.654, -9.79, 7.688], [7.915, -5.874, 7.688], [3.393, -5.874, 7.688], [7.915, -13.706, 7.688], [1.132, -1.958, 7.688], [12.437, -13.706, 7.688], [7.951, -8.47, 7.658], [3.429, -8.47, 7.658], [5.69, -4.554, 7.658], [1.168, -4.554, 7.658], [5.69, -12.386, 7.658], [10.212, -4.554, 7.658], [10.212, -12.386, 7.658], [7.879, -11.11, 7.658], [3.357, -11.11, 7.658], [5.618, -7.194, 7.658], [12.401, -11.11, 7.658], [3.357, -3.278, 7.658], [10.14, -7.194, 7.658], [7.879, -3.278, 7.658], [7.913, -9.79, 9.778], [3.391, -9.79, 9.778], [5.652, -5.874, 9.778], [1.13, -5.874, 9.778], [3.391, -1.958, 9.778], [10.174, -5.874, 9.778], [10.174, -13.706, 9.778], [10.2, -11.11, 9.778], [5.678, -11.11, 9.778], [7.939, -7.194, 9.778], [3.417, -7.194, 9.778], [5.678, -3.278, 9.778], [1.156, -3.278, 9.778], [12.461, -15.026, 9.778], [5.627, -8.47, 9.778], [12.41, -12.386, 9.778], [3.366, -4.554, 9.778], [10.149, -8.47, 9.778], [1.105, -0.638, 9.778], [7.888, -4.554, 9.778], [7.888, -12.386, 9.778], [9.042, -11.747, 11.88], [4.52, -11.75, 11.883], [6.777, -7.828, 11.887], [2.259, -7.834, 11.883], [4.521, -3.917, 11.886], [11.304, -7.835, 11.888], [9.042, -3.917, 11.882], [6.784, -10.47, 11.877], [2.266, -10.476, 11.88], [4.521, -6.555, 11.892], [11.313, -10.475, 11.88], [2.265, -2.644, 11.878], [9.049, -6.557, 11.886], [6.783, -2.638, 11.876], [9.035, -9.105, 11.879], [4.521, -9.108, 11.876], [6.778, -5.19, 11.885], [2.264, -5.197, 11.889], [6.779, -13.023, 11.879], [11.302, -5.195, 11.881], [11.302, -13.027, 11.88], [10.172, -9.79, 13.951], [5.65, -9.787, 13.961], [7.914, -5.87, 13.972], [3.39, -5.878, 14.006], [7.917, -13.701, 13.964], [1.132, -1.967, 13.963], [12.432, -13.715, 13.964], [7.937, -8.457, 14.0], [3.413, -8.491, 13.973], [5.677, -4.557, 14.008], [1.155, -4.562, 14.0], [5.679, -12.374, 13.989], [10.196, -4.566, 14.0], [10.199, -12.383, 13.992], [7.889, -11.102, 13.987], [3.362, -11.134, 13.997], [5.624, -7.191, 14.009], [12.407, -11.12, 14.007], [3.369, -3.272, 13.983], [10.148, -7.202, 14.013], [7.887, -3.268, 13.98], [7.881, -9.78, 16.042], [3.38, -9.822, 16.032], [5.635, -5.875, 16.06], [1.134, -5.879, 16.045], [3.424, -1.939, 16.029], [10.184, -5.886, 16.063], [10.172, -13.699, 16.052], [10.155, -11.067, 16.106], [5.632, -11.095, 16.115], [7.908, -7.168, 16.127], [3.368, -7.272, 16.106], [5.67, -3.249, 16.119], [1.179, -3.269, 16.116], [12.421, -15.022, 16.117], [5.624, -8.485, 16.13], [12.44, -12.427, 16.143], [3.408, -4.498, 16.131], [10.152, -8.522, 16.131], [1.148, -0.682, 16.136], [7.921, -4.538, 16.098], [7.94, -12.366, 16.113], [13.538, -19.033, 18.844], [10.074, -16.304, 18.846], [6.248, -13.503, 18.795], [14.379, -14.247, 18.804], [10.698, -11.683, 18.908], [9.618, -21.029, 18.791], [16.918, -21.714, 18.714], [16.098, -19.346, 20.616], [12.777, -16.431, 20.309], [8.915, -13.82, 20.307], [5.537, -11.046, 20.48], [13.229, -12.093, 20.6], [11.996, -21.04, 20.695], [8.374, -18.532, 20.087], [14.522, -21.43, 22.966], [10.969, -18.633, 22.966], [7.416, -15.836, 22.966], [15.168, -16.954, 22.966], [11.615, -14.157, 22.966], [8.062, -11.36, 22.966], [4.509, -8.563, 22.966], [13.553, -19.006, 24.578], [10.0, -16.209, 24.578], [6.447, -13.411, 24.578], [14.199, -14.53, 24.578], [10.646, -11.733, 24.578], [9.354, -20.684, 24.578], [17.106, -21.803, 24.578], [16.137, -19.379, 26.977], [12.584, -16.582, 26.977], [9.031, -13.784, 26.977], [5.478, -10.987, 26.977], [13.23, -12.106, 26.977], [11.938, -21.057, 26.977], [8.385, -18.26, 26.977], [14.522, -21.43, 28.59], [10.969, -18.633, 28.59], [7.416, -15.836, 28.59], [15.168, -16.954, 28.59], [11.615, -14.157, 28.59], [8.062, -11.36, 28.59], [4.509, -8.563, 28.59]]}, "structure_relaxed_by_DFT": {"cell_angstrom": [[2.261, -11.748, 0.0], [11.305, -3.916, 0.0], [0.0, 0.0, 34.09]], "elements": ["V", "V", "V", "V", "V", "V", "V", "Si", "Si", "Si", "Si", "Si", "Si", "Si", "Si", "Si", "Si", "Si", "Si", "Si", "Si", "V", "V", "V", "V", "V", "V", "V", "Si", "Si", "Si", "Si", "Si", "Si", "Si", "Si", "Si", "Si", "Si", "Si", "Si", "Si", "V", "V", "V", "V", "V", "V", "V", "Si", "Si", "Si", "Si", "Si", "Si", "Si", "Si", "Si", "Si", "Si", "Si", "Si", "Si", "V", "V", "V", "V", "V", "V", "V", "Si", "Si", "Si", "Si", "Si", "Si", "Si", "Si", "Si", "Si", "Si", "Si", "Si", "Si", "V", "V", "V", "V", "V", "V", "V", "Si", "Si", "Si", "Si", "Si", "Si", "Si", "Si", "Si", "Si", "Si", "Si", "Si", "Si", "V", "V", "V", "V", "V", "V", "V", "Si", "Si", "Si", "Si", "Si", "Si", "Si", "Si", "Si", "Si", "Si", "Si", "Si", "Si", "Bi", "Bi", "Bi", "Bi", "Bi", "Bi", "Bi", "Bi", "Bi", "Bi", "Bi", "Bi", "Bi", "Bi", "Bi", "Bi", "Bi", "Bi", "Bi", "Bi", "Bi", "Bi", "Bi", "Bi", "Bi", "Bi", "Bi", "Bi", "Bi", "Bi", "Bi", "Bi", "Bi", "Bi", "Bi", "Bi", "Bi", "Bi", "Bi", "Bi", "Bi", "Bi"], "positions_angstrom": [[9.046, -11.747, 5.642], [4.524, -11.747, 5.642], [6.785, -7.831, 5.642], [2.263, -7.831, 5.642], [4.524, -3.915, 5.642], [11.307, -7.831, 5.642], [9.046, -3.915, 5.642], [6.766, -10.419, 5.501], [2.244, -10.419, 5.501], [4.505, -6.503, 5.501], [11.288, -10.419, 5.501], [2.244, -2.587, 5.501], [9.027, -6.503, 5.501], [6.766, -2.587, 5.501], [9.066, -9.16, 5.5], [4.544, -9.16, 5.5], [6.805, -5.244, 5.5], [2.283, -5.244, 5.5], [6.805, -13.076, 5.5], [11.327, -5.244, 5.5], [11.327, -13.076, 5.5], [10.176, -9.79, 7.688], [5.654, -9.79, 7.688], [7.915, -5.874, 7.688], [3.393, -5.874, 7.688], [7.915, -13.706, 7.688], [1.132, -1.958, 7.688], [12.437, -13.706, 7.688], [7.951, -8.47, 7.658], [3.429, -8.47, 7.658], [5.69, -4.554, 7.658], [1.168, -4.554, 7.658], [5.69, -12.386, 7.658], [10.212, -4.554, 7.658], [10.212, -12.386, 7.658], [7.879, -11.11, 7.658], [3.357, -11.11, 7.658], [5.618, -7.194, 7.658], [12.401, -11.11, 7.658], [3.357, -3.278, 7.658], [10.14, -7.194, 7.658], [7.879, -3.278, 7.658], [7.913, -9.79, 9.778], [3.391, -9.79, 9.778], [5.652, -5.874, 9.778], [1.13, -5.874, 9.778], [3.391, -1.958, 9.778], [10.174, -5.874, 9.778], [10.174, -13.706, 9.778], [10.2, -11.11, 9.778], [5.678, -11.11, 9.778], [7.939, -7.194, 9.778], [3.417, -7.194, 9.778], [5.678, -3.278, 9.778], [1.156, -3.278, 9.778], [12.461, -15.026, 9.778], [5.627, -8.47, 9.778], [12.41, -12.386, 9.778], [3.366, -4.554, 9.778], [10.149, -8.47, 9.778], [1.105, -0.638, 9.778], [7.888, -4.554, 9.778], [7.888, -12.386, 9.778], [9.048, -11.751, 11.884], [4.524, -11.752, 11.885], [6.778, -7.83, 11.897], [2.261, -7.838, 11.892], [4.526, -3.918, 11.898], [11.309, -7.838, 11.894], [9.046, -3.92, 11.89], [6.792, -10.476, 11.881], [2.265, -10.478, 11.888], [4.517, -6.551, 11.912], [11.317, -10.478, 11.888], [2.273, -2.652, 11.884], [9.05, -6.557, 11.894], [6.796, -2.647, 11.889], [9.036, -9.106, 11.887], [4.516, -9.104, 11.878], [6.774, -5.193, 11.898], [2.268, -5.204, 11.91], [6.784, -13.028, 11.883], [11.3, -5.195, 11.885], [11.298, -13.027, 11.891], [10.182, -9.789, 13.959], [5.654, -9.792, 13.954], [7.903, -5.878, 13.988], [3.386, -5.884, 14.073], [7.924, -13.693, 13.965], [1.134, -1.968, 13.958], [12.428, -13.732, 13.974], [7.942, -8.466, 14.021], [3.415, -8.514, 13.994], [5.682, -4.554, 14.035], [1.161, -4.549, 14.016], [5.693, -12.381, 13.998], [10.2, -4.584, 14.012], [10.201, -12.374, 14.022], [7.894, -11.093, 14.001], [3.362, -11.139, 14.01], [5.616, -7.205, 14.028], [12.405, -11.126, 14.016], [3.374, -3.261, 14.01], [10.14, -7.204, 14.02], [7.885, -3.288, 14.021], [7.869, -9.776, 16.076], [3.376, -9.854, 16.076], [5.623, -5.896, 16.082], [1.135, -5.864, 16.041], [3.454, -1.914, 16.072], [10.208, -5.908, 16.082], [10.196, -13.699, 16.057], [10.175, -11.021, 16.196], [5.63, -11.074, 16.115], [7.878, -7.16, 16.164], [3.326, -7.336, 16.153], [5.706, -3.202, 16.152], [1.208, -3.223, 16.147], [12.41, -15.033, 16.134], [5.622, -8.527, 16.135], [12.398, -12.466, 16.156], [3.447, -4.459, 16.189], [10.181, -8.539, 16.144], [1.172, -0.718, 16.141], [7.945, -4.593, 16.204], [7.991, -12.383, 16.119], [13.428, -18.989, 18.827], [10.018, -16.138, 18.995], [6.249, -13.424, 18.85], [14.347, -14.296, 18.841], [10.661, -11.804, 18.968], [9.624, -21.011, 18.802], [16.833, -21.608, 18.597], [15.972, -19.269, 20.551], [12.71, -16.409, 20.427], [8.807, -13.74, 20.534], [5.525, -10.974, 20.51], [13.258, -12.056, 20.55], [12.011, -21.118, 20.667], [8.356, -18.48, 20.019], [14.529, -21.438, 22.871], [10.976, -18.641, 22.871], [7.424, -15.844, 22.871], [15.175, -16.962, 22.871], [11.622, -14.165, 22.871], [8.07, -11.368, 22.871], [4.516, -8.571, 22.871], [13.56, -19.014, 24.484], [10.008, -16.217, 24.484], [6.454, -13.419, 24.484], [14.206, -14.538, 24.484], [10.654, -11.741, 24.484], [9.362, -20.692, 24.484], [17.113, -21.811, 24.484], [16.144, -19.387, 26.882], [12.592, -16.59, 26.882], [9.038, -13.792, 26.882], [5.486, -10.995, 26.882], [13.238, -12.114, 26.882], [11.946, -21.065, 26.882], [8.392, -18.268, 26.882], [14.529, -21.438, 28.495], [10.976, -18.641, 28.495], [7.424, -15.844, 28.495], [15.175, -16.962, 28.495], [11.622, -14.165, 28.495], [8.07, -11.368, 28.495], [4.516, -8.571, 28.495]]}, "work_of_adhesion_is_capped": "The calculated work to part is larger than the metal's own work of cohesion, so the work of adhesion is the latter. The work to part is the interface's, and a margin of under about 0.1 J/m² doesn't settle which would break first.", "run_times": ["search of a film's placings with PET-MAD (168 atoms): 184 s on 16 vCPUs (AMD EPYC).", "r²SCAN+rVV10 relaxation of a slab (168 atoms): 320 s on 60 vCPUs (Intel Xeon).", "r²SCAN+rVV10 relaxation of a slab, 4 runs (42 to 126 atoms): 71 to 389 s each on 16 vCPUs (AMD EPYC, Intel Xeon)."]}